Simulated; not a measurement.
{"formula": "Ba4PtSi3", "space_group": "Pmm2", "property": "electric field gradients and quadrupole couplings", "method": {"name": "r²SCAN", "program": "dft", "known_error": "These runs use's own PAW data, which differ from the ground state's."}, "notes": ["The gradients are for atoms at rest. Vzz is the tensor's principal value of largest size. A coupling is the size of eQVzz/h, for the isotope's tabulated quadrupole moment Q (Stone, IAEA, INDC(NDS)-0833, 2021). A site's number counts its element's sites in the structure's order.", "Spin–orbit coupling is left out, which can move the gradients at and beside Pt. In our tests it moved some heavy elements' by next to nothing, and Bi's in Bi₂Se₃ by over half.", "We haven't compared a gradient at Pt with measurement, so the known error doesn't cover it."], "caution": "Some of these results are doubtful; see the notes after them.", "values": {"sites": {"Ba1": {"Vzz_1e21_V_per_m2": 3.49, "asymmetry": 0.33, "isotope": "137Ba", "quadrupole_coupling_size_MHz": 19.9, "highest_NQR_line_MHz": 10.1}, "Ba2": {"Vzz_1e21_V_per_m2": -6.75, "asymmetry": 0.94, "isotope": "137Ba", "quadrupole_coupling_size_MHz": 38.5, "highest_NQR_line_MHz": 21.9}, "Ba3": {"Vzz_1e21_V_per_m2": 3.76, "asymmetry": 0.06, "isotope": "137Ba", "quadrupole_coupling_size_MHz": 21.5, "highest_NQR_line_MHz": 10.7}, "Ba4": {"Vzz_1e21_V_per_m2": 13.7, "asymmetry": 0.71, "isotope": "137Ba", "quadrupole_coupling_size_MHz": 78.3, "highest_NQR_line_MHz": 42.3}, "Pt": {"Vzz_1e21_V_per_m2": -29.1, "asymmetry": 0.36, "Vzz_axis": "along a"}, "Si1": {"Vzz_1e21_V_per_m2": 3.52, "asymmetry": 0.74}, "Si2": {"Vzz_1e21_V_per_m2": 0.95, "asymmetry": 0.13}, "Si3": {"Vzz_1e21_V_per_m2": 3.8, "asymmetry": 0.72}}}, "structure": {"cell": {"a": 4.28, "b": 5.059, "c": 11.71}, "sites": [["Ba", "1a", 0, 0, 0], ["Ba", "1b", 0, 0.5, 0.4944], ["Ba", "1c", 0.5, 0, 0.7132], ["Ba", "1d", 0.5, 0.5, 0.2106], ["Pt", "1a", 0, 0, 0.3068], ["Si", "1b", 0, 0.5, 0.797], ["Si", "1c", 0.5, 0, 0.396], ["Si", "1d", 0.5, 0.5, 0.9129]], "relaxed_in": "r²SCAN", "starting_structure": "a calculated one from the Alexandria database"}, "ground_state": {"method": "r²SCAN", "program": "dft", "energy_above_hull_meV_per_atom": 91, "magnetic_order": "none"}, "notes_on_the_results": {"notes": ["By Löwdin's projections in the DFT code, Pt's d orbitals hold 9.07 electrons, and dxy + dx²−y² − (dxz + dyz)/2 − dz² is +0.18, with z along the axis of Vzz. These counts move charge from anions to cations, so they compare only between sites with like neighbours, and to about 0.03 electron. A positive imbalance makes Vzz more positive, but uneven p orbitals, which aren't counted, often outweigh it.", "The gradient at Pt is what is left of large parts that cancel.", "At Ba1, Ba2, Ba3, Ba4, Si1, Si2 and Si3, a coarser mesh of k-points may change the gradient by up to a quarter, or by 0.04 × 10²¹ V/m² where it is small.", "Where the asymmetry is near 1, Vzz's sign and axis say little."]}, "run_times": {"this_property": ["r²SCAN single point with electric field gradients (8 atoms, 1,540 k-points): 1.9 min on 4 vCPUs (Intel Xeon).", "r²SCAN single point with electric field gradients on a coarser k-mesh as a check (8 atoms, 720 k-points): 62 s on 4 vCPUs (Intel Xeon).", "r²SCAN single point (8 atoms, 336 k-points): 24 s on 4 vCPUs (AMD EPYC).", "Together these used 13 vCPU-minutes."]}}